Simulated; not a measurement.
{"formula": "SrMnN2", "space_group": "Cmce", "property": "band gap and magnetic moments under pressure", "method": {"name": "r²SCAN, from cells of slightly less and more volume with the shape and atoms relaxed, at 0 K", "program": "dft", "known_error": "In our tests of r²SCAN on nine mostly stiff crystals without moments, the gap's dE/d ln V was on average 1.0 eV from the measured one and its dE/dP 7 meV per GPa, though a soft crystal's error per GPa can be many times that, and those tests say nothing of a magnet's slopes."}, "notes": ["The remaining notes are on the crystal's structure and ground state.", "r²SCAN can choose the wrong magnetic order, or give one to a crystal that really has none."], "caution": "Some of these results are doubtful; see the notes after them.", "values": {"gap_slope_with_pressure_meV_per_GPa": 1.3, "gap_slope_with_log_volume_eV": -0.13, "least_direct_gap_slope_with_log_volume_eV": -0.11, "log_moment_slope_with_log_volume": 0.83, "hydrostatic_bulk_modulus_GPa": 95.8}, "structure": {"cell": {"a": 5.468, "b": 11.468, "c": 7.307}, "sites": [["Sr", "8f", 0, 0.1702, 0.0738], ["Mn", "8f", 0, 0.0641, 0.6394], ["N", "8e", 0.25, 0.3595, 0.25], ["N", "8f", 0, 0.099, 0.4005]], "relaxed_in": "r²SCAN", "starting_structure": "a guess, made by putting other elements into a structure that a learned potential had relaxed, and scaling its cell"}, "ground_state": {"method": "r²SCAN", "program": "dft", "energy_above_hull_meV_per_atom": 36, "band_gap_eV": 0.19, "magnetic_order": "antiferromagnetic"}, "notes_on_the_results": {"notes": ["With 1% less and more volume (steps of 0.01 in ln V), and the shape and atoms relaxed, in the same magnetic order, the pressure changes by +0.98 and −0.94 GPa, which is a bulk modulus of 95.8 GPa. Each 1% of volume changes a by 0.37%, b by 0.43% and c by 0.20%.", "The r²SCAN gap changes by +1 meV when squeezed and by −2 meV when stretched, so dE/d ln V is −0.13 eV and dE/dP is 1.3 meV per GPa.", "The least direct gap changes by +1 meV when squeezed and by −1 meV when stretched, so its dE/d ln V is −0.11 eV and its dE/dP is 1.1 meV per GPa.", "The integral of the spin density's size, which is 0.64 μB per atom, changes by −0.83% when squeezed and by +0.82% when stretched, so d ln m/d ln V is 0.83.", "Its elastic constants didn't settle whether the structure is mechanically stable, and these results are for it with its symmetry kept.", "A slope of under 1 eV in the volume is within the method's error, so even its sign is unsure.", "The remaining notes are on the crystal's structure and ground state.", "The crystal's relaxation moved far from the starting structure.", "Calculated moments can open a gap as narrow as this crystal's in one that is really a metal, as r²SCAN's do in TaSe₂, though a real gap may also be wider."]}, "run_times": {"this_property": ["r²SCAN relaxation in a fixed cell, 6 runs (16 atoms, 192 k-points, spin-polarised): from 13 s (1 step) to 1.7 min (5 steps) on 16 vCPUs, summing to 4.8 min.", "r²SCAN single point with band energies, 3 runs (16 atoms, 192 k-points, spin-polarised): from 29 s (bands at 102 k-points) to 32 s (bands at 101 k-points) on 16 vCPUs (AMD EPYC), summing to 92 s.", "Together these used 1.7 vCPU-hours."]}}